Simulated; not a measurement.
{"formula": "Ba3Ga(BO3)3", "space_group": "R-3", "property": "relaxed structure and formation energy", "method": {"name": "r²SCAN", "program": "dft", "known_error": "On oxides and halides in our tests, it missed measured formation enthalpies by 0.07 eV per atom and volumes by 1% on average. Its competing phases and elements may have used any of our builds. Put on one zero, their energies agreed within 0.13 meV per atom in nine of ten, but about one magnetic run in fifty ended in another state."}, "notes": ["A learned potential took the relaxation's first steps, and DFT finished it. No distortion of lower symmetry was looked for, except any that an order of spins or orbitals brings, so the crystal may be unstable against one.", "The hull is built from a list of measured and predicted phases of these elements, in the same method. Most of those were relaxed by a learned potential and then loosely by DFT, which in a few left the potential's cell as it was.", "A label such as Ga1 counts that element's sites, in the structure's order.", "The formation energy is relative to bcc Ba, α-Ga, α-rhombohedral B and O₂ molecules.", "Our list of phases has no other structure of this formula, so none was compared.", "The gap in r²SCAN is typically 20 to 30% too narrow, by our tests."], "values": {"formation_energy_eV_per_atom": -2.847, "energy_above_hull_meV_per_atom": 0, "cohesive_energy_eV_per_atom": 6.17, "band_gap_eV": 4.77, "gap_is_direct": false, "least_direct_gap_eV": 4.91, "density_g_per_cm3": 5.2, "volume_Å3_per_atom": 13.13, "magnetic_order": "none", "dimensions_of_bonding": 3, "is_polar": false, "nearest_neighbours_Å": {"B–O": 1.37, "Ga–O": 1.99, "Ba–O": 2.7}, "neighbours": {"Ba": "9 O at 2.70 to 2.92 Å [1 more O at 3.62 Å]", "Ga1": "6 O at 2.03 Å [GaO₆ octahedron, angles 87 to 93°]", "Ga2": "6 O at 1.99 Å [GaO₆ octahedron, angles 87 to 93°]", "B": "3 O (1 at 1.37 and 2 at 1.39 Å)", "O1": "1 B at 1.37 Å and 4 Ba at 2.70 to 2.86 Å", "O2": "1 B at 1.39 Å, 1 Ga at 2.03 Å (B–O–Ga 115°) and 2 Ba at 2.72 and 2.92 Å", "O3": "1 B at 1.39 Å, 1 Ga at 1.99 Å (B–O–Ga 136°) and 3 Ba (1 at 2.79, 1 at 2.83 and 1 at 2.91 Å)"}, "shortest_distances_of_other_pairs_Å": {"Ba–B": 3.01, "Ba–Ga": 3.51, "Ba–Ba": 3.89}, "lowest_mixture_of_other_formulas": [{"formula": "BaB2O4", "space_group": "P2_1/c", "share_of_atoms": 0.438, "formation_energy_eV_per_atom": -2.903, "structure_is_from": "our own calculations"}, {"formula": "Ba3(BO3)2", "space_group": "C2/c", "share_of_atoms": 0.344, "formation_energy_eV_per_atom": -3.026, "structure_is_from": "our own calculations"}, {"formula": "BaGa2O4", "space_group": "Cmc2_1", "share_of_atoms": 0.219, "formation_energy_eV_per_atom": -2.454, "structure_is_by_analogy": true}], "energy_above_that_mixture_meV_per_atom": 0}, "structure": {"cell": {"a": 12.63, "c": 9.124}, "sites": [["Ba", "18f", 0.0381, 0.4715, 0.3025], ["Ga", "3a", 0, 0, 0], ["Ga", "3b", 0, 0, 0.5], ["B", "18f", 0.0522, 0.1762, 0.2332], ["O", "18f", 0.0144, 0.2563, 0.1903], ["O", "18f", 0.0267, 0.8881, 0.1359], ["O", "18f", 0.0458, 0.1486, 0.3815]], "relaxed_in": "r²SCAN", "before_relaxation": {"source": "a guess, made by putting other elements into another crystal's structure, and relaxing or resizing it with learned potentials", "space_group": "R-3", "cell": {"a": 12.615, "c": 9.125}, "sites": [["Ba", "18f", 0.0381, 0.4713, 0.303], ["Ga", "3a", 0, 0, 0], ["Ga", "3b", 0, 0, 0.5], ["B", "18f", 0.0525, 0.1764, 0.2331], ["O", "18f", 0.0146, 0.2566, 0.1905], ["O", "18f", 0.0268, 0.8877, 0.1356], ["O", "18f", 0.0466, 0.149, 0.3814]]}}, "notes_on_the_results": {"notes": ["Through its 9 O, Ba shares faces with 2 Ba and 1 Ga, edges with 5 Ba and 3 B, and corners with 4 Ba, 2 Ga and 3 B. Through its 6 O, Ga1 shares corners with 12 Ba and 6 B. Through its 6 O, Ga2 shares faces with 6 Ba, and corners with 6 B. Through its 3 O, B shares edges with 3 Ba, and corners with 3 Ba and 2 Ga.", "The BaB₂O₄ in the mixture lies 8 meV per atom below a measured form, which is in space group R3c (COD 2015570).", "The relaxed crystal is itself among the listed phases, one built by analogy with a form of Ba₃InB₃O₉.", "No moments survive from a start with parallel spins.", "The band gap is indirect, from the zone-boundary point k = (0, 1, 0.5) to Γ. The least direct gap lies at Γ. Here k is in the reciprocal axes of the conventional cell."]}, "run_times": {"relaxation_and_ground_state": ["The learned potential PET-MAD, first guess at the structure, which DFT may not use (32 atoms): 12 s on 4 vCPUs (Intel Xeon).", "r²SCAN single point, 2 runs (32 atoms): 8 s (3×3×3 k-mesh, spin-polarised) and 8 s (100 k-points) on 16 vCPUs (AMD EPYC).", "r²SCAN relaxation (32 atoms, 3×3×3 k-mesh, 5 steps): 8 s on 16 vCPUs (AMD EPYC).", "r²SCAN single point with band energies (32 atoms, 3×3×3 k-mesh, bands at 50 k-points): 14 s on 16 vCPUs (AMD EPYC).", "r²SCAN single point with band energies (32 atoms, 3×3×3 k-mesh, bands at 6 k-points): 19 s on 4 vCPUs (AMD EPYC).", "Together these used 12 vCPU-minutes."]}}